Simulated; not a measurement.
{"defect": "a vacancy of O", "passivant": "F", "place": "0.3 Å into the amorphous ZrO₂ from interface 1, amorphous ZrO₂ under amorphous SiO₂", "stack": "amorphous ZrO₂ on amorphous SiO₂", "series": ["the passivants of one O vacancy (at O71, a vacancy of O) in a stack of amorphous ZrO₂ on amorphous SiO₂, by the passivant", "F, at the vacancy that O71 leaves in a stack of amorphous HfO₂ on amorphous SiO₂, and in stacks of the same bonding, by the share of Zr among Hf and Zr"], "model": "The clean cell has 225 atoms and is 11.0 × 11.0 Å in the plane. It repeats 12 Å of amorphous ZrO₂ and 12 Å of amorphous SiO₂, with no vacuum. The periodic stack has 12 Å of amorphous ZrO₂ and 12 Å of amorphous SiO₂, with two abrupt interfaces and no hydrogen. Both glasses were melted and quenched together, with walls to keep their cations from mixing, on the learned potential NEP89, and then annealed on the learned potential PET-MAD, while a restraint kept the layers from polarising along the normal. This one was chosen from 12 that r²SCAN relaxed, by their energies, gaps, built-in fields and odd coordinations. It was made with Hf, of which Zr then replaced all. r²SCAN aged it by keeping whichever of 483 local disturbances lowered it, and relaxed its atoms and its period at a fixed area. It is one model of many possible local structures.", "method": "Plane-wave PAW DFT in our DFT code, with waves that fade out about a cutoff of 510 eV and end at 561, the one k-point (¼, ¼, ¼) and 0.01 eV of Gaussian smearing. The meta-GGA r²SCAN and the screened hybrid HSE06 each relaxed all the atoms, at a fixed lattice. The learned potential PET-MAD, which knows no charge, relaxed 74 starts of the bare defect and 46 with the passivant, and proposed their forms. Rough neutral single points, and then the relaxed states' orbitals, suggested which charges could be stable with the Fermi level between about -0.8 and 6.7 eV on HSE06's scale below. No charge past ±4 was tried, nor past ±2 in a cell that differs from the clean one only by an O atom or an added H. r²SCAN relaxed the likeliest forms, and any that were built by rule, with the charge +2, +1 or 0 when bare and +1, 0 or −1 with the passivant. In each charge that the bare defect or the passivated one held, it also relaxed any new form among the lowest two that another learned potential found from those forms and 32 or more distortions. For the bare and the passivated defect that search had two rounds, whose starts and forms are counted together, repeats included. The second had more and other distortions, and handed up to twice as many forms to r²SCAN. HSE06 relaxed the lowest of them, and further starts. Each charge's lowest state was then solved again with a free spin and a search for lower electronic states. A charge counts only if it stays at the defect, and its periodic images are removed by this study's own solution of Komsa and Pasquarello's model for layered dielectrics. The single points are only of the charges that HSE06 holds. So small a cell can't show a shallow level. A layer's band edges are calculated apart, in the same functional on a k-mesh, and lined up by the potential at its inner atoms. They are the bulk material's, and lack a thin layer's confinement, though a monolayer's are those of the lone sheet. A crystal's have r²SCAN's shift from spin–orbit coupling, which nothing else has, and a glass's lie in the tails of its bands. No energy has vibrations or temperature.", "known_errors": "Against 10 measured activation energies of H₂'s reaction with dangling bonds and of the H's loss, with zero-point terms, HSE06 was 0.35 eV off on average (16% of their size). That missed our marks, but beat predicting no change between like cases. The others' mean misses were: HISS 0.36 eV (17%), r²SCAN 0.39 eV (18%). At the Si and Ge of a channel, its barriers counted from H₂ in the gas were on average 0.33 eV too low (21%), and its energies to free an H atom 0.48 eV too high (18%). Some of the measured barriers count from H₂ dissolved in the oxide, which could move that first error by 0.1 eV (6%) either way. Those are all in Si, SiGe, SiC or SiO₂, and no other material's, passivant's or step's energy was checked. r²SCAN's anharmonic X–H stretches were on average 2.6% from 12 measured ones, some of them on free surfaces. That failed our check, as it did no better between like cases than predicting no change. Against 10 measured levels of dangling bonds at Si and SiC under SiO₂, HSE06 was 0.58 eV off on average (28% of the gap). That failed our check, as it did no better between like cases than predicting no change. On Si its +1/0 levels were on average 0.31 eV too low (28%), and its 0/−1 levels 0.13 eV too high (12%). On SiC those of a C adatom over a second-layer C, which may not be the measured centre, were 2.01 eV too high (62%). Against 46 measured levels of main-group defects in bulk crystals, placed in the middle of such stacks' channels, HSE06 gave a value for 43, and was 0.13 eV off on average (7% of the gap). That missed our marks, but beat predicting no change between like cases. Against 24 measured levels of transition metals placed likewise, HSE06 was 0.18 eV off on average (13% of the gap). That passed our check. Against 9 measured levels in insulators, which are less surely assigned, HSE06 gave a value for 7, and was 0.54 eV off on average (8% of the insulator's calculated gap), mostly too low. That missed our marks, but beat predicting no change between like cases. Against 36 measured valence offsets at insulators, HSE06 was 0.73 eV off on average (36% of their size), mostly too low. That missed our marks, but beat predicting no change between like cases. HSE06's isotropic hyperfine couplings were a median of 22% from 9 measured ones. That missed our marks, but beat predicting no change between like cases. A 4×4 k-mesh moved r²SCAN's formation energies of seven defects by up to 0.03 eV (about 1%) in a stack on Si that is 12 Å wide, and a Si vacancy's by 0.18 eV (about 5%) in one of 11 Å. The search for forms had one round unless the method says two, and it can miss a lower one, above all in a glass. After one round, a harder search put some charge over 0.1 eV lower in r²SCAN in 18 of 70 random defects, by 0.55 eV on average (19% of those formation energies) and up to 1.3. After two, a third round did so in 8 of 50 others, by 0.47 eV on average (23% of those formation energies) and up to 1.0. A state with fewer than two unpaired electrons had our DFT code's light search for lower electronic states, and its standard one lowered none of 180 such states. In 139 defects, VASP's r²SCAN levels on the same structures differed by 0.02 eV on average (0.8% of the first layer's HSE06 gap). In 73 cases drawn at random, a wider search from another seed found a passivated form over 0.1 eV lower in r²SCAN for 21, by up to 3.44 eV (74% of its binding energy). In 69 cases, VASP's r²SCAN binding energy on the same structures differed by 0.03 eV on average (0.5%).", "notes": ["The lone interstitial: In HSE06's charge −1 it brings the new bond Si140–F226. Charge +1 is lower in part of the gap, with holes in a new bond between two of the stack's anions beside the F.", "Bare: No vacancy was annealed. An ionic glass can close up around an ionised one, so charge +2 may reach lower forms, which would raise its levels. In two bulk cells of amorphous IGZO, anneals gained 0.5 to 0.9 eV, though much of that may have been the glass's own ageing.", "With the passivant: A level within about 1 eV of an edge of amorphous ZrO₂ may be that of a carrier which the glass traps by itself, beside the defect."], "conventions": "Edges, levels and orbitals count from each functional's own valence edge of amorphous ZrO₂, where that layer comes nearest to the bare defect, though a lone interstitial inside that layer counts from the edge at its own place. A built-in field makes that edge vary with depth, which moves any energy that changes the charge. A binding energy is what it takes to remove the passivant, and a reaction energy is negative where passivation gives energy off. An energy at an edge or at mid-gap has the Fermi level there in amorphous ZrO₂, and each defect in its lowest held charge. Atoms keep their numbers in the clean stack, added ones follow those, and z runs across the layers. Each near atom is at its periodic image nearest the defect, so a bond may cross the cell's edge. An IAO charge is an atom's charge in our DFT code's intrinsic atomic orbitals.", "band_edges_eV": {"HSE06": {"amorphous ZrO₂": {"valence": 0.0, "conduction": 5.06}, "amorphous SiO₂": {"valence": -0.77, "conduction": 6.7}}, "HISS": {"amorphous ZrO₂": {"valence": 0.0, "conduction": 5.85}, "amorphous SiO₂": {"valence": -0.88, "conduction": 7.66}}, "TASK": {"amorphous ZrO₂": {"valence": 0.0, "conduction": 4.67}, "amorphous SiO₂": {"valence": -0.77, "conduction": 7.72}}, "r²SCAN": {"amorphous ZrO₂": {"valence": 0.0, "conduction": 3.99}, "amorphous SiO₂": {"valence": -0.65, "conduction": 5.71}}}, "binding_energy_eV": {"against a free F atom": {"with both in charge +1": {"HSE06": 6.9, "HISS": 7.12, "r²SCAN": 7.1}, "with both in charge 0": {"HSE06": 4.74, "HISS": 4.94}, "at the valence edge": {"HSE06": 2.77, "HISS": 2.48, "r²SCAN": 3.82}, "at mid-gap": {"HSE06": 5.3, "HISS": 5.41, "r²SCAN": 5.81}}, "against interstitial F, as found at one place 4.9 Å into the amorphous SiO₂": {"at the valence edge, with that as the fluoride ion": {"HSE06": 3.42, "r²SCAN": 3.42}, "at mid-gap, with that as the fluoride ion": {"HSE06": 3.42, "r²SCAN": 3.42}, "at the conduction edge, with that as the fluoride ion": {"HSE06": 0.6}, "at the valence edge, with that in its lowest charge, which in HSE06 is +1": {"HSE06": 1.0, "r²SCAN": 2.27}}}, "reaction_energy_at_mid-gap_eV": {"exchanging atoms with F₂ molecules": {"HSE06": -4.53, "HISS": -4.76, "r²SCAN": -4.96}, "from HF, giving off 1/2 H₂": {"HSE06": -1.62, "HISS": -1.72, "r²SCAN": -2.14}}, "effect on the gap of amorphous ZrO₂": {"bare, it has a deep level in the gap; with the passivant, it has a deep level in the gap": ["HSE06", "HISS", "TASK", "r²SCAN"]}, "lowest_held_charges_as_the_Fermi_level_rises_through_that_gap": {"passivated": {"HSE06": ["+1", "0", "−1"], "HISS": ["+1", "0", "−1"], "TASK": ["+1", "−1"], "r²SCAN": ["+1", "0"]}}, "charge_transition_levels_eV": {"bare": {"+2/+1, which are never the lowest together in HSE06": {"HSE06": 4.13, "HISS": 4.64, "TASK": 4.0, "r²SCAN": 3.28}, "+2/0": {"HSE06": 3.3, "HISS": 3.85, "TASK": 3.03, "r²SCAN": 2.54}, "+1/0, which are never the lowest together in HSE06": {"HSE06": 2.47, "HISS": 3.05, "TASK": 2.06, "r²SCAN": 1.79}}, "passivated": {"+1/0": {"HSE06": 4.63, "HISS": 5.23, "TASK": 4.41, "r²SCAN": 3.88}, "0/−1": {"HSE06": 4.79, "HISS": 5.62, "TASK": 4.41}}}, "agreement_of_the_functionals": {"spread_of_the_binding_energy_at_mid-gap": "0.51 eV, or 10% of HSE06's binding energy", "all_give_the_reaction_with_the_elements_one_sign": true}, "bare_at_mid-gap_in_HSE06": [{"charge": "+2", "net_spin_moment_mu_B": 0, "atoms": [{"atom": "Si131", "bonds_angstrom": {"O61": 1.588, "O83": 1.612, "O76": 1.638, "O209": 1.706}, "bond_angles_degrees": [88.8, 109.1, 111.4, 111.6, 115.2, 119.0], "iao_charge": 1.8, "iao_charge_in_the_clean_stack": 1.77}, {"atom": "Zr19", "bonds_angstrom": {"O100": 1.932, "O43": 1.948, "O47": 2.065, "O198": 2.078, "O209": 2.166}, "iao_charge": 1.61, "iao_charge_in_the_clean_stack": 1.6}, {"atom": "Zr10", "bonds_angstrom": {"O179": 1.928, "O177": 2.056, "O91": 2.061, "O215": 2.075, "O195": 2.149}, "iao_charge": 1.64, "iao_charge_in_the_clean_stack": 1.64}, {"atom": "O220", "bonds_angstrom": {"Zr17": 2.028, "Zr8": 2.09, "Zr25": 2.13}, "bond_angles_degrees": [109.5, 115.1, 120.7], "iao_charge": -0.8, "iao_charge_in_the_clean_stack": -0.81}, {"atom": "Zr11", "bonds_angstrom": {"O181": 1.994, "O84": 2.043, "O194": 2.109, "O65": 2.186, "O204": 2.187, "O163": 2.195}, "iao_charge": 1.63, "iao_charge_in_the_clean_stack": 1.63}, {"atom": "O69", "bonds_angstrom": {"Zr8": 2.098, "Zr20": 2.111, "Zr34": 2.122}, "bond_angles_degrees": [98.1, 103.4, 114.7], "iao_charge": -0.81, "iao_charge_in_the_clean_stack": -0.86}, {"atom": "Zr20", "bonds_angstrom": {"O106": 2.086, "O222": 2.101, "O69": 2.111, "O195": 2.118, "O91": 2.141, "O109": 2.146}, "iao_charge": 1.61, "iao_charge_in_the_clean_stack": 1.61}, {"atom": "O50", "bonds_angstrom": {"Zr40": 2.01, "Zr34": 2.07, "Zr14": 2.287}, "bond_angles_degrees": [92.2, 109.3, 147.8], "iao_charge": -0.79, "iao_charge_in_the_clean_stack": -0.8}], "distances_across_the_defect_angstrom": {"Si131–Zr19": 3.57}, "new_bonds_angstrom": {"Zr14–O50": 2.29, "Si131–O209": 1.71}, "broken_bonds_angstrom": {"Zr10–O220": 2.98, "Zr11–O69": 3.17, "Zr20–O50": 2.99}, "largest_move_of_a_host_atom_angstrom": {"within 5 Å": 1.67, "beyond": 0.55}, "included_correction_for_periodic_images_eV": 0.26}], "passivated_in_HSE06": [{"charge": "+1", "net_spin_moment_mu_B": 0, "atoms": [{"atom": "F226", "bonds_angstrom": {"Si131": 1.627, "Zr19": 2.357}, "bond_angles_degrees": [124.3], "iao_charge": -0.51}], "new_bonds_angstrom": {"Zr19–F226": 2.36, "Si131–F226": 1.63}, "largest_move_of_a_host_atom_angstrom": {"within 5 Å": 0.28, "beyond": 0.1}, "included_correction_for_periodic_images_eV": 0.06, "near_atoms_angstrom": {"F226": [-0.06, 0.07, 0.03], "Si131": [-0.65, 0.61, 1.45], "Zr19": [1.5, 1.24, -1.29], "O83": [-1.72, 1.69, 0.91], "O61": [-1.3, 2.2], "O209": [2.28, 1.27, 0.49], "O76": [0.49, 1.34, 2.29], "O100": [0.71, -0.03, -2.67], "Si148": [2.08, 1.08, 2.07], "O47": [0.09, 2.76, -1.5], "O177": [0.83, -2.79, -1.28], "O88": [0.6, -2.34, 2.18], "O193": [-2.03, 1.07, -2.33], "O91": [-2.07, -1.91, -2.02], "Zr8": [-1.22, -0.49, -3.29], "O198": [3.12, -0.19, -1.7], "O48": [2.39, -0.38, 2.62]}}, {"charge": "0", "net_spin_moment_mu_B": 1, "atoms": [{"atom": "F226", "bonds_angstrom": {"Si131": 1.615, "Zr19": 2.436}, "bond_angles_degrees": [121.8], "iao_charge": -0.51}, {"atom": "Zr19", "bonds_angstrom": {"O209": 1.968, "O100": 2.068, "O43": 2.08, "O47": 2.139, "O198": 2.279, "F226": 2.436}, "iao_charge": 1.35, "iao_charge_in_the_clean_stack": 1.6}], "new_bonds_angstrom": {"Zr19–F226": 2.44, "Si131–F226": 1.62}, "largest_move_of_a_host_atom_angstrom": {"within 5 Å": 0.22, "beyond": 0.14}, "hirshfeld_spins": {"Zr19": 0.5, "Zr14": 0.19}, "hyperfine_couplings_MHz": [{"atom": "Zr19", "isotope": "Zr-91", "isotropic": 76.4, "principal_values": [60.0, 60.9, 108.2]}, {"atom": "F226", "isotope": "F-19", "isotropic": 21.3, "principal_values": [8.7, 11.4, 43.7]}, {"atom": "Zr14", "isotope": "Zr-91", "isotropic": 27.8, "principal_values": [13.9, 26.1, 43.3]}, {"atom": "O198", "isotope": "O-17", "isotropic": -5.8, "principal_values": [-13.0, -2.9, -1.4]}], "localised_orbitals": [{"eV": 3.85, "spin": "up", "filling": 1.0, "share_on_the_near_atoms": 0.61, "largest_shares": {"Zr19": 0.42, "Zr14": 0.15, "O43": 0.08, "O198": 0.07}}], "included_correction_for_periodic_images_eV": -0.01}, {"charge": "−1", "net_spin_moment_mu_B": 0, "atoms": [{"atom": "F226", "bonds_angstrom": {"Si131": 1.609, "Zr19": 2.479}, "bond_angles_degrees": [121.0], "iao_charge": -0.51}], "new_bonds_angstrom": {"Zr19–F226": 2.48, "Si131–F226": 1.61}, "largest_move_of_a_host_atom_angstrom": {"within 5 Å": 0.33, "beyond": 0.21}, "localised_orbitals": [{"eV": 4.26, "spin": "both", "filling": 1.0, "share_on_the_near_atoms": 0.46, "largest_shares": {"Zr19": 0.32, "Zr1": 0.18, "Zr14": 0.09, "O43": 0.08}}], "included_correction_for_periodic_images_eV": -0.08}], "higher_forms_with_the_passivant": {"charge +1": {"r²SCAN": [{"eV_higher": 0.48, "net_spin_moment_mu_B": 0, "new_bonds_angstrom": {"Zr6–O79": 2.78, "Zr8–F226": 2.24, "Zr9–O100": 2.49, "Zr14–O50": 2.26, "Zr19–F226": 2.08, "Si131–O209": 1.71}, "broken_bonds_angstrom": {"Zr9–O204": 3.03, "Zr11–O69": 3.16, "Zr20–O50": 3.09}}, {"eV_higher": 0.53, "net_spin_moment_mu_B": 0, "new_bonds_angstrom": {"Zr14–O50": 2.32, "Zr19–F226": 2.28, "Si131–O209": 1.8, "Si131–F226": 1.78}, "broken_bonds_angstrom": {"Zr9–O204": 2.88, "Zr11–O69": 3.07, "Zr20–O50": 2.93}}]}, "charge 0": {"r²SCAN": [{"eV_higher": 0.29, "net_spin_moment_mu_B": 1, "new_bonds_angstrom": {"Zr8–F226": 2.21, "Zr9–O100": 2.23, "Zr14–O50": 2.31, "Zr19–F226": 2.08}, "broken_bonds_angstrom": {"Zr9–O204": 3.11, "Zr11–O69": 3.18, "Zr20–O50": 3.05}}, {"eV_higher": 0.57, "net_spin_moment_mu_B": 1, "new_bonds_angstrom": {"Zr6–O79": 2.81, "Zr8–F226": 2.21, "Zr9–O100": 2.35, "Zr14–O50": 2.29, "Zr19–F226": 2.08, "Si131–O209": 1.69}, "broken_bonds_angstrom": {"Zr9–O204": 3.04, "Zr11–O69": 3.11, "Zr20–O50": 3.05}}, {"eV_higher": 0.84, "net_spin_moment_mu_B": 1, "new_bonds_angstrom": {"Zr8–F226": 2.24, "Zr9–O100": 2.32, "Zr14–O50": 2.32, "Zr19–F226": 2.05}, "broken_bonds_angstrom": {"Zr9–O204": 3.07, "Zr11–O69": 3.11, "Zr20–O50": 2.99}}]}}, "charges_tried_and_not_held_with_the_passivant": {"r²SCAN": {"−1": "an electron lay in the stack's own empty states, wholly or in part"}}, "run_times": ["r²SCAN relaxation in our DFT code, 14 runs (224 to 225 atoms): 62 to 745 s each on 16 vCPUs (AMD EPYC, Intel Xeon).", "search of the defect's forms with the learned potential PET-MAD, 6 runs (224 to 226 atoms): 190 to 502 s each on 16 vCPUs (AMD EPYC).", "r²SCAN single point with a search for lower states in our DFT code, 4 runs (224 to 225 atoms): 146 to 842 s each on 16 vCPUs (AMD EPYC, Intel Xeon).", "r²SCAN rough single points on the proposed forms in our DFT code, 10 runs (224 to 226 atoms): 31 to 316 s each on 16 vCPUs (AMD EPYC, Intel Xeon, Intel Xeon 6975P-C).", "relaxations with a learned potential, and not DFT, 16 runs (224 to 226 atoms): 6 to 36 s each on one shared H100.", "HSE06 relaxation in our DFT code (225 atoms): 460 s on 16 vCPUs (AMD EPYC).", "HSE06 single point with a search for lower states in our DFT code (225 atoms): 636 s on 32 vCPUs (AMD EPYC).", "HSE06 relaxation in our DFT code, 5 runs (224 atoms): 17 to 30 s each on one H200.", "HSE06 single point with a search for lower states in our DFT code, 3 runs (224 atoms): 35 to 61 s each on one H200.", "HISS single point with a search for lower states in our DFT code, 3 runs (224 atoms): 52 to 65 s each on one H200.", "HISS single point with a search for lower states in our DFT code (225 atoms): 663 s on 32 vCPUs (AMD EPYC).", "TASK single point with a search for lower states in our DFT code, 4 runs (224 to 225 atoms): 143 to 406 s each on 16 vCPUs (AMD EPYC, Intel Xeon).", "r²SCAN relaxation in our DFT code, 42 runs (225 to 226 atoms): 12 to 35 s each on one H100.", "r²SCAN single point with a search for lower states in our DFT code, 6 runs (225 to 226 atoms): 13 to 21 s each on one H100.", "HSE06 relaxation in our DFT code, 7 runs (225 to 226 atoms): 16 to 74 s each on one H100.", "HSE06 single point with a search for lower states in our DFT code, 6 runs (225 to 226 atoms): 38 to 68 s each on one H100.", "HISS single point with a search for lower states in our DFT code, 3 runs (225 atoms): 56 to 153 s each on one H100.", "TASK single point with a search for lower states in our DFT code, 3 runs (225 atoms): 13 to 31 s each on one H100."]}